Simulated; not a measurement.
{"formula": "Ba2LaNbO6", "space_group": "C2/m", "property": "core-level binding energy in X-ray photoemission", "of": {"line": "Ba 3d5/2"}, "method": {"name": "HSE06 without the valence electrons' spin–orbit coupling, with a core electron taken out of one atom in a supercell of 40 atoms, and the valence electrons relaxed (ΔSCF)", "program": "dft", "known_error": "In our tests without moments, this calculation in HSE06 put 15 measured lines of elements past Ti too low by 0.4 to 2.8 eV, and in our runs it put the 3d lines of Ba and Cs about 5 eV below estimates that add r²SCAN's shift to the metal's measured line, so only differences between one element's crystals should be set against measurements."}, "notes": ["The hole leaves the supercell charged. The DFT code adds 0.53 eV for its periodic images, with the electrons' permittivity of 4.5 that it gives in r²SCAN.", "Counted from the valence band's top, an energy tells as much of that top as of the atom's charge, and a spectrum that is counted from the Fermi level would lie higher.", "The energies are the calculation's own, with no measured line to set their scale. In the supercell, the DFT code's search for a lower state of the electrons was off. Satellites, vibrations and surfaces are left out.", "The remaining notes are on the crystal's structure and ground state.", "In a wide-gap oxide of Ti, V, Nb, Ta, Mo or W, the gap in r²SCAN is typically 0 to 15% below the measured edge of absorption, by our tests."], "values": {"binding_energy_from_the_valence_band_top_eV": 773.41, "counted_from": "the valence band's top"}, "structure": {"cell": {"a": 10.529, "b": 6.092, "c": 6.171, "beta": 125.13}, "sites": [["Ba", "4i", 0.2478, 0, 0.7407], ["La", "2a", 0, 0, 0], ["Nb", "2d", 0, 0.5, 0.5], ["O", "4i", 0.2738, 0, 0.2012], ["O", "8j", 0.0402, 0.2687, 0.3152]], "relaxed_in": "r²SCAN", "starting_structure": "a measured one from the Crystallography Open Database"}, "ground_state": {"method": "r²SCAN", "program": "dft", "energy_above_hull_meV_per_atom": 0, "magnetic_order": "none"}, "notes_on_the_results": {"notes": ["The same calculation in plain r²SCAN gives 776.99 eV. Part of that difference is the core's own, and alike in all of the element's crystals."]}, "run_times": {"this_property": ["HSE06 single point (10 atoms, 36 k-points): 12 s on 16 vCPUs (AMD EPYC).", "r²SCAN DFPT permittivity and Born charges with their ground state (10 atoms, 60 k-points, further k-points of its own for the field's response): 10 s on 16 vCPUs (AMD EPYC).", "pydefect, image-charge correction: 3 s on 4 vCPUs (AMD EPYC).", "HSE06 ΔSCF core-level binding energy from a ground state and a spin-polarised core-hole run (40 atoms, 9 k-points): 15 min on 16 vCPUs (AMD EPYC).", "r²SCAN single point (10 atoms, 36 k-points): 9 s on 4 vCPUs (AMD EPYC).", "r²SCAN ΔSCF core-level binding energy from a ground state and a spin-polarised core-hole run (40 atoms, 9 k-points): 38 s on 16 vCPUs (AMD EPYC).", "Together these used 4.4 vCPU-hours."]}}